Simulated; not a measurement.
{"formula": "Mn4ZnGeN2", "space_group": "P-6m2", "property": "relaxed structure and formation energy", "method": {"name": "r²SCAN", "program": "dft", "known_error": "On magnetic metals in our tests, it missed measured formation enthalpies by 0.08 eV per atom and volumes by 2% on average. Its competing phases and elements may have used any of our builds. Put on one zero, their energies agreed within 0.13 meV per atom in nine of ten, but about one magnetic run in fifty ended in another state."}, "notes": ["A learned potential took the relaxation's first steps, and DFT finished it. No distortion of lower symmetry was looked for, except any that an order of spins or orbitals brings, so the crystal may be unstable against one.", "The hull is built from a list of measured and predicted phases of these elements, in the same method. Most of those were relaxed by a learned potential and then loosely by DFT, which in a few left the potential's cell as it was.", "In our tests the cohesive energies of 22 transition metals missed by 0.4 eV per atom on average, and a compound carries its elements' errors in proportion.", "The states at the Fermi level are averaged over about 0.1 eV.", "A label such as Mn1 counts that element's sites, in the structure's order.", "Our list of phases has no other structure of this formula, so none was compared.", "r²SCAN can give a metal moments that are too large, or that the real one lacks, and can choose the wrong order.", "r²SCAN's large moments on Mn made several metals' volumes over 5% too large in our tests."], "values": {"formation_energy_eV_per_atom": -0.354, "energy_above_hull_meV_per_atom": 58, "cohesive_energy_eV_per_atom": 3.83, "band_gap_eV": 0.0, "states_at_fermi_level_per_eV_per_atom": 0.41, "unenhanced_sommerfeld_coefficient_mJ_per_K2_per_mol_of_atoms": 0.98, "density_g_per_cm3": 6.55, "volume_Å3_per_atom": 12.23, "magnetic_order": "antiferromagnetic", "kind_of_order_is_decided_in_this_method": true, "net_moment_μB_per_formula_unit": 0.0, "dimensions_of_bonding": 3, "is_polar": false, "nearest_neighbours_Å": {"Mn–N": 2.05, "Mn–Ge": 2.66, "Mn–Zn": 2.72}, "neighbours": {"Mn1": "3 N at 2.06 Å, 3 Ge at 2.66 Å and 9 Mn (3 at 2.86 and 6 at 2.96 Å)", "Mn2": "3 N at 2.05 Å, 3 Zn at 2.72 Å and 9 Mn (3 at 2.86 and 6 at 2.96 Å)", "Zn": "6 Mn at 2.72 Å and 6 Zn at 2.96 Å [anticuboctahedron]", "Ge": "6 Mn at 2.66 Å and 6 Ge at 2.96 Å [anticuboctahedron]", "N": "6 Mn (3 at 2.05 and 3 at 2.06 Å) [NMn₆ octahedron]"}, "lowest_mixture_of_other_formulas": [{"formula": "Mn3N2", "space_group": "I4/mmm", "share_of_atoms": 0.486, "formation_energy_eV_per_atom": -0.585, "structure_is_from": "the Materials Project"}, {"formula": "Mn3GeN", "space_group": "Cmcm", "share_of_atoms": 0.278, "formation_energy_eV_per_atom": -0.401, "structure_is_by_analogy": true}, {"formula": "MnZn3", "space_group": "Pm-3m", "share_of_atoms": 0.167, "formation_energy_eV_per_atom": -0.101, "structure_is_from": "the Materials Project"}, {"formula": "Ge", "share_of_atoms": 0.069}], "energy_above_that_mixture_meV_per_atom": 58}, "structure": {"cell": {"a": 2.958, "c": 12.914}, "sites": [["Mn", "2g", 0, 0, 0.3421], ["Mn", "2h", "1/3", "2/3", 0.1643], ["Zn", "1a", 0, 0, 0], ["Ge", "1d", "1/3", "2/3", 0.5], ["N", "2i", "2/3", "1/3", 0.2528]], "relaxed_in": "r²SCAN", "before_relaxation": {"source": "a calculated one from the Open Quantum Materials Database", "space_group": "P-6m2", "cell": {"a": 2.858, "c": 12.302}, "sites": [["Mn", "2g", 0, 0, 0.3418], ["Mn", "2h", "1/3", "2/3", 0.1694], ["Zn", "1a", 0, 0, 0], ["Ge", "1d", "1/3", "2/3", 0.5], ["N", "2i", "2/3", "1/3", 0.2517]]}}, "notes_on_the_results": {"notes": ["Through its 3 N, each Mn shares edges with 3 Mn, and corners with 9 Mn (Mn–N–Mn 92 to 180°). That count leaves out Zn and Ge.", "The formation energy is relative to antiferromagnetic δ-Mn (lower in r²SCAN than its usual form), hcp Zn, diamond Ge and N₂ molecules.", "In its magnetic order, a distortion strains the crystal by up to 1.5% and shifts atoms by up to 0.08 Å, which is averaged out in the structure that is given. Before that averaging, Mn2 has 3 N (1 at 1.97 and 2 at 2.10 Å); Mn1 has 3 N (1 at 1.98 and 2 at 2.10 Å)."]}, "run_times": {"relaxation_and_ground_state": ["The learned potential PET-OMat, first guess at the structure, which DFT may not use (8 atoms): 10 s on 4 vCPUs (AMD EPYC).", "r²SCAN single point, 24 runs (spin-polarised): from 10 s (8 atoms, 128 k-points) to 37 s (8 atoms, 432 k-points, light settings) on 4 vCPUs, summing to 7.3 min.", "r²SCAN single point, 18 runs (16 atoms, spin-polarised): from 10 s (216 k-points, light settings) to 66 s (648 k-points) on 16 vCPUs, summing to 5.4 min.", "r²SCAN relaxation, 11 runs (spin-polarised): from 14 s (8 atoms, 507 k-points, 7 steps) to 58 s (16 atoms, 648 k-points, 7 steps) on 16 vCPUs, summing to 5.4 min.", "r²SCAN single point with band energies (16 atoms, 648 k-points, bands at 225 k-points, spin-polarised): 73 s on 16 vCPUs (Intel Xeon).", "Together these used 3.7 vCPU-hours."]}}